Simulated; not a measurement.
{"property": "core-level binding energies and their shifts (XPS)", "surface": "hydroxylated monoclinic ZrO₂(-111), with 4.5 bridging OH per nm²", "species": "PhSH (benzenethiol), after a reaction on the surface. It is split into C6H5S (bonded to the surface's Zr) and H (bonded to the surface's O). Within the adsorbate 1 S–H bond opened. Within the slab 1 Zr–O bond opened.", "structure_from": "r²SCAN+rVV10 in our DFT code relaxed it, after a search with a learned potential. That search was for the whole adsorbate and met this product on the way, so other products may lie lower, and the barrier to it wasn't calculated. In that functional it lies at -1.54 eV from the clean slab and the free adsorbate.", "series": ["Core levels of the products of the adsorption of H2S and the thiols, RSH, on hydroxylated monoclinic ZrO₂(-111), with 4.5 bridging OH per nm², changing the group R", "Core levels of the products of the adsorption of substituted benzenes on hydroxylated monoclinic ZrO₂(-111), with 4.5 bridging OH per nm², changing the substituent", "Core levels of the products of the adsorption of PhSH on hydroxylated crystalline oxides, changing the oxide"], "slab": "The slab was cut from the bulk crystal, with 3 trilayers, of which the lowest is held. Water was split on it, at places that were sought with the learned potential PET-MAD and ranked in r²SCAN+rVV10. Its back has the same ending, which is held too. Here its cell has 18 H, 78 O, 36 Zr, S and 6 C in all, on 1.33 nm², which makes 0.75 of the added species per nm². Every OH bridges two Zr, whereas half of those on the like face of HfO₂ are terminal, so the two differ in their sites as well as their cation.", "definition": "A binding energy is the energy that takes one electron out of that atom's core shell, with the other electrons relaxed and the nuclei held, as in the main line of an X-ray photoelectron spectrum (XPS). It counts from the clean face's vacuum level, with the substrate's own lines held where they are on the clean face, as spectra are aligned in practice. A measured spectrum counts from the sample's Fermi level, and so lies several eV lower, so it's the distances between the lines here, the substrate's included, that compare with one. A shift is this line less the other, so that a positive one is a higher binding energy. Its initial-state part is the change in the depth of the shell's Kohn–Sham level without a hole, and its final-state part is the rest, which is negative where the hole is better screened. Satellites, multiplets and vibrations are left out.", "method": "Plane-wave PAW DFT in VASP 6.6.1, in r²SCAN, HSE06 and PBEsol, all on that one structure, with a cutoff of 450 eV, real-space projectors, Gaussian smearing of 0.05 eV, the Γ point, and the Coulomb kernel cut off across the vacuum. The PAW files are H, O, Zr_sv, S_GW and C. Each energy is the difference of two self-consistent total energies, with and without the hole (ΔSCF). The hole is spherical and has no spin, and the rest of the core is frozen. The runs have no spin. The electron leaves the slab. Our own classical correction turns the thin slab, with a hole in every cell, into a thick solid with one hole. It treats the hole as a charge in a layered dielectric (after Komsa and Pasquarello, Phys. Rev. Lett. 110, 095505, 2013), whose permittivity is the slab's own answer to a field in r²SCAN. With a hole the bands' fillings are held, with few or no empty bands, so VASP's warnings of too few bands and of their order are expected. The energy is minimised until a step gains under 3 meV, or for at most 16 steps (twice, if those still gain over 30), in PBEsol from the ground state's orbitals, and then in each other functional from the last one's. That aims at the state which grows out of the ground state, though where the hole pulls an empty level down, electrons can drift into it. Charges are Bader's, from critic2, and count the hole's own. They're only a rough guide to a shift, since a hole makes its atom's basin swell, and the border between two atoms of one element moves easily. So a species' gain of Bader electrons overstates what the hole draws from the slab, most of all where its atom is bonded to the surface. A bond here is a distance within about 0.4 Å of the sum of two covalent radii.", "scale": "The calculation gives only differences, so each functional is made to match one measured line of each element, which no shift depends on: S 2p3/2 at 170.2 eV in H2S gas (as given by Jolly, 1980); C 1s at 290.84 eV in CH4 gas (as given by Wang and Chong, 2025); Zr 3d5/2 at 178.8 eV from the Fermi level in zirconium (as given by the X-Ray Data Booklet), with HSE06 made to match r²SCAN on ZrCl4 gas instead; O 1s at 539.9 eV in H2O gas (as given by Ozaki et al., 2016). ", "known_errors": "Our lab check was on OH, water and small molecules on oxides, half of them on TiO₂. r²SCAN missed 14 measured shifts between two lines of one element in one sample by 0.30 eV on average, or 11% of their mean size (HSE06 by 0.31 eV and PBEsol by 0.29 eV), and by 1.1 at most, and had the right sign in 14 of the 14 of 0.2 eV or more. It missed 4 distances between lines of unlike elements by 0.34 eV on average, or 0.16% (HSE06 by 0.26 eV and PBEsol by 0.53 eV), and by 0.5 at most. That met our own marks. It had no case like this one, with such a species on this sort of substrate, so these values' errors may be larger. A transition metal's own line in a compound is less sure: r²SCAN missed 6 measured shifts of Ti, Cr, Fe and Co between gases by 0.45 eV on average, or 18% (HSE06 by 0.30 eV). The scale of Zr is set in a metallic crystal, and carries over to other materials less well. On such scales r²SCAN's binding energies of gases were off from measurements by -0.1 to +0.1 eV for Sn, -1.2 to -0.3 eV for Ti, -1.1 to -0.3 eV for Cr, +0.3 to +0.4 eV for Fe and +0.2 to +0.9 eV for Co (at most 0.3%), and no other element was tested. A distance between such a line and another element's has that error too, and shifts between like compounds should be surer. On the molecules by which we chose the PAW files, r²SCAN's shifts differed on average from those of all-electron PySCF, whose whole core relaxes, by 0.29 eV for S (6%; 6 molecules; 0.05 eV in the final-state part alone), 0.05 eV for C (1%; 10 molecules; 0.03 eV in the final-state part alone), 0.05 eV for Zr (2%; 4 molecules; 0.05 eV in the final-state part alone) and 0.03 eV for O (2%; 8 molecules; 0.05 eV in the final-state part alone). In tests on a few insulators and semiconductors, a line moved by 0.03 eV on average and 0.16 at most with the holes twice as far apart, at the same coverage (21 holes, in PBEsol); by 0.03 eV on average and 0.10 at most with a thicker slab (9 holes, in PBEsol); by 0.01 eV on average and 0.08 at most with a finer k-mesh (15 holes, in PBEsol); by 0.03 eV on average and 0.13 at most with a cutoff of 600 eV and exact projectors (9 holes, in r²SCAN). Between our thin slabs of one compound, the distance of the substrate's own lines from each other varies by up to about 0.4 eV (0.7 in SrTiO₃). No shift of a surface species from a free molecule was checked against measurements, and such a one also has the error of the face's vacuum level. The lines are for this coverage, and include the field of the species in the other cells. In three PBEsol tests outside metals, a quarter of the coverage moved a line by 0.14 to 0.37 eV, or 14 to 27% of the species' change to the vacuum level. A line also depends on its structure: bonds 0.02 Å shorter moved one molecule's Hf 4f by 0.22 eV.", "substrate": {"about": "Its own lines are of a hole on one atom near the clean slab's middle, which is only 5 Å under its outermost atoms, moved by their initial-state shifts to the mean of that element's atoms there.", "binding_energy_eV": {"Zr 3d5/2": {"r²SCAN": 186.1, "HSE06": 186.12, "PBEsol": 185.78}, "O 1s": {"r²SCAN": 534.66, "HSE06": 534.63, "PBEsol": 534.83}}, "standard_deviation_of_those_atoms'_levels_in_r²SCAN_eV": {"Zr": 0.05, "O": 0.22}, "electronic_permittivity_in_the_slab's_middle_in_r²SCAN": 4.9, "change_of_the_vacuum_level_from_the_clean_face's_in_r²SCAN_eV": 0.28}, "lines": [{"line": "S 2p3/2", "atom": "S1", "which_is": "S in C6H5S, bonded to C, and to Zr of the surface", "atoms_like_it_with_itself": 1, "bond_lengths_ang": {"C": [1.76], "surface Zr": [2.73]}, "hydrogen_bonds": ["accepted from O, 2.03 Å from the H"], "height_over_the_clean_face's_outermost_heavy_atom_ang": 1.5, "binding_energy_eV": {"r²SCAN": 166.08, "HSE06": 166.1, "PBEsol": 166.23}, "shifts": [{"from": "free PhSH's S bonded to H and C", "eV": {"r²SCAN": -3.33, "HSE06": -3.32, "PBEsol": -3.21}, "initial-state_part_in_r²SCAN_eV": -1.52, "final-state_part_in_r²SCAN_eV": -1.81}], "in_r²SCAN": {"bader_charge_without_and_with_the_hole_e": [-0.48, -0.28], "species'_gain_of_bader_electrons_with_the_hole": 0.27, "correction_for_the_hole's_images_already_included_eV": 2.62}}, {"line": "C 1s", "atom": "C2", "which_is": "C in C6H5S, bonded to 2 C and S", "atoms_like_it_with_itself": 1, "bond_lengths_ang": {"C": [1.39, 1.41], "S": [1.76]}, "height_over_the_clean_face's_outermost_heavy_atom_ang": 1.8, "binding_energy_eV": {"r²SCAN": 289.52, "HSE06": 289.58, "PBEsol": 289.6}, "shifts": [{"from": "free PhSH's C bonded to 2 C and S", "eV": {"r²SCAN": -1.63, "HSE06": -1.62, "PBEsol": -1.65}, "initial-state_part_in_r²SCAN_eV": -0.38, "final-state_part_in_r²SCAN_eV": -1.25}], "in_r²SCAN": {"bader_charge_without_and_with_the_hole_e": [-0.2, -1.22], "species'_gain_of_bader_electrons_with_the_hole": 0.17, "correction_for_the_hole's_images_already_included_eV": 2.71}}, {"line": "C 1s", "atom": "C3", "which_is": "C in C6H5S, bonded to H and 2 C", "atoms_like_it_with_itself": 5, "bond_lengths_ang": {"H": [1.08], "C": [1.39, 1.39]}, "height_over_the_clean_face's_outermost_heavy_atom_ang": 2.2, "binding_energy_eV": {"r²SCAN": 288.88, "HSE06": 288.94, "PBEsol": 288.95}, "shifts": [{"from": "free PhSH's C bonded to H and 2 C (the mean of 5 such atoms, at 290.27 eV in r²SCAN, which lie from 290.09 to 290.37)", "eV": {"r²SCAN": -1.39, "HSE06": -1.39, "PBEsol": -1.39}, "initial-state_part_in_r²SCAN_eV": -0.14, "final-state_part_in_r²SCAN_eV": -1.25}], "in_r²SCAN": {"bader_charge_without_and_with_the_hole_e": [0.06, -1.24], "species'_gain_of_bader_electrons_with_the_hole": 0.17, "range_of_the_like_atoms'_initial-state_shifts_from_this_one_eV": [-0.11, 0.1], "correction_for_the_hole's_images_already_included_eV": 2.73}}, {"line": "Zr 3d5/2", "atom": "Zr4", "which_is": "surface Zr bonded to 6 O, and to S of the species", "atoms_like_it_with_itself": 1, "bond_lengths_ang": {"O": [2.07, 2.14, 2.17, 2.22, 2.22, 2.27], "species S": [2.73]}, "height_over_the_clean_face's_outermost_heavy_atom_ang": -1.2, "binding_energy_eV": {"r²SCAN": 186.09, "HSE06": 186.1, "PBEsol": 185.77}, "shifts": [{"from": "the substrate's own line", "eV": {"r²SCAN": -0.02, "HSE06": -0.02, "PBEsol": -0.01}, "initial-state_part_in_r²SCAN_eV": 0.1, "final-state_part_in_r²SCAN_eV": -0.12}], "in_r²SCAN": {"bader_charge_without_and_with_the_hole_e": [2.62, 2.6], "correction_for_the_hole's_images_already_included_eV": 2.37}}, {"line": "O 1s", "atom": "O5", "which_is": "surface O bonded to 2 H and Zr", "atoms_like_it_with_itself": 1, "bond_lengths_ang": {"H": [0.97, 1.02], "Zr": [2.29]}, "hydrogen_bonds": ["donated to S, 2.03 Å from the H"], "height_over_the_clean_face's_outermost_heavy_atom_ang": 0.4, "binding_energy_eV": {"r²SCAN": 537.9, "HSE06": 537.91, "PBEsol": 537.81}, "shifts": [{"from": "the substrate's own line", "eV": {"r²SCAN": 3.24, "HSE06": 3.28, "PBEsol": 2.98}, "initial-state_part_in_r²SCAN_eV": 1.68, "final-state_part_in_r²SCAN_eV": 1.56}], "in_r²SCAN": {"bader_charge_without_and_with_the_hole_e": [-1.33, -0.87], "correction_for_the_hole's_images_already_included_eV": 2.49}}], "agreement_of_the_functionals": {"shifts_whose_sign_they_agree_on": 4, "shifts_whose_sign_they_disagree_on": 0, "other_shifts_within_0.1_eV_of_zero_in_one_or_more": 1, "their_mean_span": "0.09 eV, or 5% of the shifts' mean size"}, "clean_face's_top_atoms'_binding_energies_in_r²SCAN_eV": ["O bonded to H and 2 Zr, 0.0 Å deep: 535.68", "O bonded to H and 2 Zr, 0.3 Å deep: 536.22", "Zr bonded to 7 O, 1.2 Å deep: 186.55", "O bonded to 3 Zr, 1.2 Å deep: 534.07", "Zr bonded to 6 O, 1.7 Å deep: 185.88", "O bonded to 4 Zr, 2.6 Å deep: 534.58", "Zr bonded to 7 O, 2.0 Å deep: 186.24", "O bonded to 3 Zr, 1.8 Å deep: 534.34", "O bonded to 3 Zr, 2.8 Å deep: 534.17"], "structure": {"about": "In Å, with z along the outward normal. The atoms with lines are numbered, and the rest of the species and the slab's nearest atoms follow.", "cell_ang": [[11.97, 0.0, 0.0], [-4.981, 11.115, 0.0], [0.0, 0.0, 23.0]], "atoms": ["S1 0.00 0.00 0.00", "C2 -0.35 1.70 0.31", "C3 -1.61 2.11 0.76", "Zr4 0.28 -0.06 -2.71", "O5 -2.70 -0.92 -1.04", "C 0.63 2.68 0.07", "C 0.32 4.03 0.17", "C -0.96 4.43 0.56", "C -1.91 3.47 0.88", "H 1.62 2.37 -0.22", "H 1.07 4.78 -0.05", "H -1.20 5.49 0.62", "H -2.89 3.76 1.24", "H -2.36 1.37 1.00", "H -3.29 -0.17 -0.88", "H -1.82 -0.69 -0.59", "O 1.31 -0.86 -4.32", "O 1.70 1.54 -2.74", "O -0.84 1.78 -2.46", "O -1.51 -0.04 -4.03", "O 2.01 -1.14 -1.85", "O -0.75 -2.06 -2.52", "Zr -2.74 -1.61 -3.22", "H -3.24 3.11 -1.12", "O 3.82 -4.18 -1.50", "H 2.26 -0.82 -0.98", "O -3.89 0.22 -3.21", "O -4.43 -4.77 -1.74", "H 3.37 -3.42 -1.12", "O -4.68 -2.19 -2.76", "O 0.03 5.30 -2.75", "H 4.08 3.96 -1.08", "H -3.92 -4.14 -1.22", "Zr 0.43 3.33 -3.09", "O 4.53 3.21 -1.48", "O -3.78 2.61 -1.75", "Zr 3.07 -1.89 -3.52", "O 2.44 3.94 -3.20"]}, "run_times": ["the ground state of a slab in VASP, in PBEsol and then r²SCAN and then HSE06, with its answer to a field (139 atoms): 2,469 s on 16 vCPUs (AMD EPYC).", "a core hole of a slab in VASP, in PBEsol and then r²SCAN and then HSE06, 5 runs (139 atoms): 1,892 to 2,950 s each on 16 vCPUs (AMD EPYC)."]}